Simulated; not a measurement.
{"formula": "BiSbO4", "space_group": "C2/c", "property": "band gap under pressure", "method": {"name": "r²SCAN, from cells of slightly less and more volume with the shape and atoms relaxed, at 0 K", "program": "dft", "known_error": "In our tests of r²SCAN on nine mostly stiff crystals without moments, the gap's dE/d ln V was on average 1.0 eV from the measured one and its dE/dP 7 meV per GPa, though a soft crystal's error per GPa can be many times that."}, "notes": ["The slopes leave out spin–orbit coupling, which can change them.", "The remaining notes are on the crystal's structure and ground state.", "A crystal with this formula and space group has been made, but this one began from another, predicted structure, and needn't have the same arrangement of atoms.", "With spin–orbit coupling a gap in r²SCAN is usually too narrow, so it needn't be nearer the real one than the gap without."], "values": {"gap_slope_with_pressure_meV_per_GPa": 12.8, "gap_slope_with_log_volume_eV": -1.53, "least_direct_gap_slope_with_log_volume_eV": -1.52, "hydrostatic_bulk_modulus_GPa": 119}, "structure": {"cell": {"a": 7.124, "b": 11.054, "c": 5.034, "beta": 125.39}, "sites": [["Bi", "4e", 0, 0.1526, 0.25], ["Sb", "4e", 0, 0.5849, 0.25], ["O", "8f", 0.152, 0.2899, 0.6612], ["O", "8f", 0.2064, 0.462, 0.2172]], "relaxed_in": "r²SCAN", "starting_structure": "a calculated one from the Alexandria database"}, "ground_state": {"method": "r²SCAN", "program": "dft", "energy_above_hull_meV_per_atom": 61, "band_gap_eV": 2.94, "band_gap_with_spin_orbit_eV": 2.74, "magnetic_order": "none"}, "notes_on_the_results": {"notes": ["With 2% less and more volume (steps of 0.02 in ln V), and the shape and atoms relaxed, the pressure changes by +2.57 and −2.21 GPa, which is a bulk modulus of 119 GPa. Each 1% of volume changes a by 0.28%, b by 0.41% and c by 0.17%, and the angles too.", "The r²SCAN gap changes by +31 meV when squeezed and by −31 meV when stretched, so dE/d ln V is −1.53 eV and dE/dP is 12.8 meV per GPa.", "The least direct gap changes by +30 meV when squeezed and by −30 meV when stretched, so its dE/d ln V is −1.52 eV and its dE/dP is 12.7 meV per GPa.", "The remaining notes are on the crystal's structure and ground state.", "The crystal lies 61 meV per atom above another structure of this formula, a measured one (COD 1558107) in space group C2/c too but with its atoms arranged differently.", "Without spin–orbit coupling, a wide gap in r²SCAN of an oxide of Bi is typically within about 10% of the measured edge of absorption."]}, "run_times": {"this_property": ["r²SCAN relaxation in a fixed cell, 7 runs (12 atoms, 240 k-points): from 12 s (5 steps) to 19 s (4 steps) on 16 vCPUs, summing to 1.8 min.", "r²SCAN single point with band energies, 3 runs (12 atoms, 60 k-points, bands at 70 k-points): 14 to 15 s each on 4 vCPUs (AMD EPYC), summing to 43 s.", "Together these used 32 vCPU-minutes."]}}